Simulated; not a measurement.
{"formula": "BaHfZnAs3", "space_group": "P2_1/m", "property": "optical response and colour of a metal", "method": {"name": "r²SCAN+rVV10", "program": "dft", "known_error": "In our tests on 21 metals, its reflectance near 633 nm missed the measured one by 4 percentage points in the median, but by 19 to 28 in copper, TiN and AuAl₂, and in an earlier test by 38 in VN."}, "notes": ["The spectrum is that of independent particles, without local fields or spin–orbit coupling. The free electrons' damping isn't calculated, but taken as 0.1 eV. The transitions between bands are smeared by 0.1 eV, and their lifetimes, which would smooth peaks and dips, are left out.", "A reflectance is a flat surface's at normal incidence, and the colour is that of its mirror reflection in daylight. They and ε are means over polarisations. The film is free-standing and has that mean ε, and the sunlight is AM1.5G. The sphere is far smaller than the wavelength, and a value for a range is a mean over photon energy. The dip is the lowest clear local minimum from 390 to 750 nm, and its place is only rough.", "The lowest plasmon is taken as the first energy at which ε₁ rises through zero with an ε₂ under 2, or under 5 if that zero is sharp. The strongest peak of energy loss can lie far higher. Over 8 eV ε₁ often grazes zero, so the plasmon can be many eV wide, and another zero could have counted. Its energy hasn't been tested against measurement."], "values": {"unscreened_plasma_energy_of_free_electrons_eV": 2.46, "least_unscreened_plasma_energy_over_polarisations_eV": 1.48, "polarisation_of_plasmon_and_onset": "in the direction in which the crystal conducts best", "lowest_plasmon_eV": 12.88, "interband_onset_eV": null, "reflectance_percent": {"450 nm": 32, "550 nm": 36, "633 nm": 39, "650 nm": 39}, "permittivity_at_633_nm": {"ε1": 5.3, "ε2": 9.5}, "dip_in_reflectance": {"wavelength_nm": 480, "reflectance_percent": 31}, "interband_ε2": {"0.5 eV": 27, "0.75 eV": 18, "1 eV": 14, "1.25 eV": 8.1, "1.5 eV": 7.8, "2 eV": 9.6, "3 eV": 7.7, "5 eV": 11}, "colour_CIELAB": {"L*": 67, "a*": 2, "b*": 6, "C*": 6}, "sunlight_absorbed_by_an_opaque_piece_percent": 61, "daylight_through_a_10_nm_film_percent": 47, "width_of_hyperbolic_range_eV": 0.0, "absorption_of_a_small_sphere_in_water_um2_per_um3": {"400 to 700 nm": 15, "700 to 1350 nm": 7.0}, "mean_interband_ε2_from_800_to_2500_nm": 14}, "structure": {"cell": {"a": 8.533, "b": 3.994, "c": 9.366, "beta": 111.21}, "sites": [["Ba", "2e", 0.2208, 0.25, 0.2507], ["Hf", "2e", 0.6786, 0.25, 0.1426], ["Zn", "2e", 0.088, 0.25, 0.5999], ["As", "2e", 0.1117, 0.25, 0.87], ["As", "2e", 0.5296, 0.25, 0.8374], ["As", "2e", 0.7612, 0.25, 0.4527]], "relaxed_in": "r²SCAN+rVV10", "starting_structure": "a calculated one from the Alexandria database"}, "ground_state": {"method": "r²SCAN+rVV10", "program": "dft", "energy_above_hull_meV_per_atom": 65, "magnetic_order": "none"}, "notes_on_the_results": {"notes": ["The free electrons' plasma energy is 2.46 eV (3.1 along b, 2.5 at 51° from a and 1.5 at 29° from c). The plasmon is given for light polarised in the direction in which the crystal conducts best. That polarisation's ε₁ first rises through zero at 1.07 eV, but with an ε₂ of 13 that is too damped to count as a plasmon. The lowest zero that is sharp, or has little loss, is the plasmon at 12.88 eV.", "Up to 8 eV, the mean ε₂ of the transitions between bands has local peaks of 11 at 1.7 eV and 11 at 4.6 eV. For light polarised in the direction in which the crystal conducts best, the ε₂ of the transitions between bands is already over 1 at 0.3 eV, the lowest energy that is looked at, so no onset is given. A clear window, in which it stays under 1 just above the plasmon, is looked for only where the plasmon lies under 5 eV.", "At 633 nm, by axis, ε is −0.36 + 13i at 48° from a, 3.8 + 8.8i along b and 13 + 6.8i at 27° from c. Depending on the polarisation, the reflectance runs from 34 to 47%, a contrast of 12 points by the unrounded values.", "Between 0.5 and 5 eV, a small sphere of it in water absorbs with its most prominent peak at 1.32 eV, where its cross-section for each volume is 9.6 μm² per μm³ and ε is −0.92 + 9.2i for the polarisation that absorbs most. By 5 eV that cross-section has risen further, to 42. The sphere's plasmon needs ε₁ near −3.5 and a small ε₂.", "From 0.34 eV to 1.33 eV, ε₁ is negative for one polarisation and positive for another, and that is the widest of several such stretches. But to count as hyperbolic it has to be larger in size than ε₂ in both, and no such range is 0.05 eV wide. Within that stretch it comes nearest at 1.20 eV, where ε is −6.1 + 14i at 45° from c and 7.6 + 3.7i at 24° from a."]}, "run_times": {"this_property": ["r²SCAN+rVV10 single point with independent-particle optics (12 atoms, 216 k-points, 108-point k-mesh for the optics, 197 bands, k·p interpolation between the k-points): 36 s on 16 vCPUs (AMD EPYC)."]}}